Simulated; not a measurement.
{"formula": "ZnIn2Te3S", "space_group": "P1", "property": "effective masses", "method": {"name": "r²SCAN+rVV10 without spin–orbit coupling or phonons, as the bare bands' conductivity masses, averaged over each edge's carriers at 300 K", "program": "The DFT code and BoltzTraP2 26.3.1", "known_error": "In our tests against HSE06 with spin–orbit coupling, r²SCAN's mean masses were 8% off for the electrons of 12 semiconductors and 13% off for the holes of nine, which were mostly too light."}, "notes": ["A carrier's mass is the harmonic mean over directions.", "The distance to the next band is the least at one k-point, among the states within 0.1 eV of the edge.", "Spin–orbit coupling on its heavy atoms can change the masses markedly.", "The remaining notes are on the crystal's structure and ground state.", "The gap in r²SCAN+rVV10 is typically 20 to 30% too narrow, by our tests.", "With spin–orbit coupling a gap in r²SCAN+rVV10 is usually too narrow, so it needn't be nearer the real one than the gap without."], "values": {"electron_mass_mₑ": 0.21, "electron_masses_by_direction_mₑ": {"at 11° from [1−1−1]": 0.16, "at 14° from [101]": 0.18, "at 15° from [11−1]": 0.33}, "electron_density_of_states_mass_mₑ": 0.29, "effective_density_of_conduction_states_at_300_K_per_cm3": 3.9e+18, "conduction_bottom_at": "Γ", "distance_to_the_next_conduction_band_eV": 0.67, "hole_mass_mₑ": 0.53, "hole_masses_by_direction_mₑ": {"at 20° from [1−10]": 0.27, "at 19° from c": 0.66, "at 26° from [11−1]": 2.4}, "hole_density_of_states_mass_mₑ": 1.2, "effective_density_of_valence_states_at_300_K_per_cm3": 3.5e+19, "valence_top_at": "Γ", "distance_to_the_next_valence_band_eV": 0.02}, "structure": {"cell": {"a": 5.999, "b": 6.02, "c": 7.331, "alpha": 65.91, "beta": 65.92, "gamma": 89.04}, "sites": [["Zn", "1a", 0, 0, 0], ["In", "1a", 0.5282, 0.4681, 0.0057], ["In", "1a", 0.7731, 0.2366, 0.5255], ["Te", "1a", 0.1465, 0.055, 0.2764], ["Te", "1a", 0.3651, 0.8526, 0.7408], ["Te", "1a", 0.611, 0.6349, 0.2794], ["S", "1a", 0.9005, 0.3481, 0.7685]], "relaxed_in": "r²SCAN+rVV10", "starting_structure": "a calculated one from the Open Quantum Materials Database"}, "ground_state": {"method": "r²SCAN+rVV10", "program": "dft", "energy_above_hull_meV_per_atom": 42, "magnetic_order": "none"}, "run_times": {"this_property": ["r²SCAN+rVV10 single point with band energies, 5 runs (7 atoms, 48 k-points): from 10 s (bands at 148 k-points) to 21 s (bands at 263 k-points) on 16 vCPUs (AMD EPYC), summing to 84 s.", "BoltzTraP2, band interpolation and Boltzmann transport (7 atoms, 4 bands, 672 irreducible k-points): 8 s on 4 vCPUs (AMD EPYC).", "Together these used 23 vCPU-minutes."]}}